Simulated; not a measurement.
{"formula": "Na2Cu2TiSe4", "space_group": "C2/m", "property": "relaxed structure and formation energy", "method": {"name": "r²SCAN", "program": "dft", "known_error": "On compounds other than oxides and halides in our tests, it missed measured formation enthalpies by 0.06 eV per atom and volumes by 1.6% on average. Its competing phases and elements may have used any of our builds. Put on one zero, their energies agreed within 0.13 meV per atom in nine of ten, but about one magnetic run in fifty ended in another state."}, "notes": ["A learned potential took the relaxation's first steps, and DFT finished it. No distortion of lower symmetry was looked for, except any that an order of spins or orbitals brings, so the crystal may be unstable against one.", "The hull is built from a list of measured and predicted phases of these elements, in the same method. Most of those were relaxed by a learned potential and then loosely by DFT, which in a few left the potential's cell as it was.", "In our tests the cohesive energies of 22 transition metals missed by 0.4 eV per atom on average, and a compound carries its elements' errors in proportion.", "The states at the Fermi level are averaged over about 0.1 eV.", "A label such as Se1 counts that element's sites, in the structure's order.", "The formation energy is relative to bcc Na, fcc Cu, ω-Ti (lower in r²SCAN than its usual form) and trigonal Se."], "caution": "Some of these results are doubtful; see the notes after them.", "structure": {"cell": {"a": 14.107, "b": 3.771, "c": 7.279, "beta": 112.09}, "sites": [["Na", "4i", 0.1349, 0, 0.5662], ["Cu", "4i", 0.3163, 0, 0.015], ["Ti", "2a", 0, 0, 0], ["Se", "4i", 0.1991, 0, 0.2036], ["Se", "4i", 0.49, 0, 0.2418]], "relaxed_in": "r²SCAN", "before_relaxation": {"source": "a calculated one, made by putting other elements into a structure from the Materials Project or the Crystallography Open Database and relaxing it with the learned potential PET-OMat", "space_group": "C2/m", "cell": {"a": 14.105, "b": 3.789, "c": 7.323, "beta": 111.81}, "sites": [["Na", "4i", 0.1355, 0, 0.5706], ["Cu", "4i", 0.3186, 0, 0.0174], ["Ti", "2a", 0, 0, 0], ["Se", "4i", 0.1986, 0, 0.2038], ["Se", "4i", 0.4921, 0, 0.2441]]}}, "values": {"formation_energy_eV_per_atom": -0.965, "energy_above_hull_meV_per_atom": 42, "cohesive_energy_eV_per_atom": 3.71, "band_gap_eV": 0.0, "states_at_fermi_level_per_eV_per_atom": 0.11, "unenhanced_sommerfeld_coefficient_mJ_per_K2_per_mol_of_atoms": 0.26, "density_g_per_cm3": 4.97, "volume_Å3_per_atom": 19.94, "magnetic_order": "ferromagnetic", "kind_of_order_is_decided_in_this_method": false, "net_moment_μB_per_formula_unit": 0.13, "dimensions_of_bonding": 3, "is_polar": false, "nearest_neighbours_Å": {"Cu–Se": 2.39, "Ti–Se": 2.62, "Na–Se": 2.98}, "neighbours": {"Na": "7 Se at 2.98 to 3.24 Å", "Cu": "4 Se (1 at 2.39, 2 at 2.42 and 1 at 2.52 Å) and 2 Cu at 2.61 Å [CuSe₄ tetrahedron, angles 102 to 116°]", "Ti": "6 Se (4 at 2.62 and 2 at 2.64 Å) [TiSe₆ octahedron, angles 86 to 94°]", "Se1": "3 Cu (2 at 2.42 and 1 at 2.52 Å), 1 Ti at 2.64 Å and 3 Na (2 at 2.98 and 1 at 3.10 Å)", "Se2": "1 Cu at 2.39 Å, 2 Ti at 2.62 Å and 4 Na (2 at 3.11 and 2 at 3.24 Å)"}, "shortest_distances_of_other_pairs_Å": {"Cu–Ti": 3.24, "Na–Cu": 3.31, "Na–Na": 3.56, "Ti–Ti": 3.77, "Na–Ti": 3.84}, "lowest_mixture_of_other_formulas": [{"formula": "NaCuTiSe3", "space_group": "P2_1/m", "share_of_atoms": 0.593, "formation_energy_eV_per_atom": -1.09, "structure_is_from": "Alexandria"}, {"formula": "Na3Cu4Se4", "space_group": "Pbam", "share_of_atoms": 0.272, "formation_energy_eV_per_atom": -0.692, "structure_is_by_analogy": true}, {"formula": "Na4TiSe4", "space_group": "C2/c", "share_of_atoms": 0.111, "formation_energy_eV_per_atom": -1.349, "structure_is_from": "the Materials Project"}, {"formula": "Cu", "share_of_atoms": 0.025}], "energy_above_that_mixture_meV_per_atom": 18}, "notes_on_the_results": {"notes": ["Another state ties with parallel spins, which are shown by convention.", "Through its 7 Se, Na shares faces with 3 Na and 1 Ti, edges with 4 Na, 3 Cu and 1 Ti, and corners with 7 Cu and 6 Ti. Through its 4 Se, Cu shares edges with 3 Na, 2 Cu and 2 Ti, and corners with 7 Na, 2 Cu (Cu–Se–Cu 102°) and 1 Ti. Through its 6 Se, Ti shares faces with 2 Na, edges with 2 Na, 4 Cu and 2 Ti, and corners with 12 Na and 2 Cu.", "The crystal lies 42 meV per atom above another structure of this formula, one from our own calculations in space group Pm. That structure has a formation energy of −1.007 eV per atom and 22.9 Å³ per atom, and is listed with 18 atoms in its primitive cell. On its own mesh of k-points, that structure's gap is 1.6 eV in r²SCAN.", "The magnetic order is undecided, since the lowest states are too close to rank with confidence. DFT often gives a metal weak moments that the real one lacks, so this one's may not be real.", "It has no gap, as the valence and conduction bands overlap, by at least 0.49 eV."]}, "run_times": {"relaxation_and_ground_state": ["The learned potential PET-MAD, first guess at the structure, which DFT may not use (9 atoms): 13 s on 4 vCPUs (AMD EPYC).", "r²SCAN single point, 15 runs: from 11 s (9 atoms, 200 k-points, light settings) to 3.8 min (18 atoms, 324 k-points, spin-polarised) on 4 vCPUs, summing to 18 min.", "r²SCAN relaxation (9 atoms, 200 k-points, spin-polarised, 5 steps): 66 s on 4 vCPUs (Intel Xeon 6975P-C).", "r²SCAN single point with band energies, 3 runs (9 atoms, 648 k-points, spin-polarised): from 73 s (bands at 27 k-points) to 5.1 min (bands at 11 k-points) on 4 vCPUs, summing to 8.7 min.", "Together these used 1.8 vCPU-hours."]}}